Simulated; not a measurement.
{"formula": "Ni5Pd2Pt5", "space_group": "C2/m", "property": "magnetic ground state among collinear orders", "method": {"name": "r²SCAN", "program": "dft", "known_error": "On metals of V to Ni other than oxides and halides in our tests, it told rightly whether a magnet has a net moment or is an antiferromagnet in 82 of 96, made strong magnets' net moments 14% too large on average, and gave moments to 13 of 22 that have no magnetic order. Its competing phases and elements may have used any of our builds. Put on one zero, their energies agreed within 0.13 meV per atom in nine of ten, but about one magnetic run in fifty ended in another state."}, "notes": ["The moments are spins alone, and a site's is that within a sphere whose radius is about 0.4 of its atom's shortest bond.", "A label such as Ni1 counts that element's sites, in the structure's order.", "The values with spin–orbit coupling rest on a further run, with no atom moved and the spins started along c. All the others leave it out.", "Moments that are too large can reverse the polarisation's sign, as they do in iron.", "In our tests r²SCAN made most magnetic metals' net moments too large, a few by over half. A weak moment can be several times too large, and even a large one may not be real."], "caution": "Some of these results are doubtful; see the notes after them.", "structure": {"cell": {"a": 11.303, "b": 3.74, "c": 8.586, "beta": 116.77}, "sites": [["Ni", "2a", 0, 0, 0], ["Ni", "4i", 0.1695, 0, 0.4978], ["Ni", "4i", 0.2491, 0, 0.2544], ["Pd", "4i", 0.0863, 0, 0.746], ["Pt", "2d", 0, 0.5, 0.5], ["Pt", "4i", 0.338, 0, 0.999], ["Pt", "4i", 0.4054, 0, 0.7403]], "relaxed_in": "r²SCAN", "starting_structure": "a calculated one from the Alexandria database"}, "values": {"magnetic_order": "ferromagnetic", "kind_of_order_is_decided_in_this_method": true, "net_moment_μB_per_formula_unit": 7.1, "magnetisation_T": 0.51, "site_moments_μB": {"Ni1": 0.95, "Ni2": 1.03, "Ni3": 1.02, "Pd": 0.28, "Pt1": 0.38, "Pt2": 0.35, "Pt3": 0.42}, "spin_polarisation_at_fermi_level_percent": -62, "with_spin_orbit": {"sizes_of_spin_moments_μB": {"Ni": 0.98, "Pd": 0.25, "Pt": 0.37}, "net_spin_moment_μB_per_formula_unit": 6.8}, "without_it_on_the_same_k_points": {"sizes_of_spin_moments_μB": {"Ni": 1.01, "Pd": 0.28, "Pt": 0.39}, "net_spin_moment_μB_per_formula_unit": 7.08}, "list_of_orders": [{"order": "parallel spins", "energy_meV_per_magnetic_atom": 0}, {"order": "spins opposed in all of the Ni2–Pt3 pairs at 2.54 Å, all of the Ni2–Ni2 pairs at 2.60 Å and none of the Ni1–Ni3 pairs at 2.68 Å (0.2 μB on only 4/5 of the Pt)", "energy_meV_per_magnetic_atom": 49}, {"order": "spins opposed in all of the Ni2–Ni2 pairs at 2.60 Å and none of the Ni1–Ni3 pairs at 2.68 Å (0.2 μB on only 1/5 of the Pt)", "energy_meV_per_magnetic_atom": 57}]}, "ground_state": {"method": "r²SCAN", "program": "dft", "energy_above_hull_meV_per_atom": 50}, "notes_on_the_results": {"notes": ["By their coarse meshes of k-points, the list's energies can be several meV off.", "The polarisation is averaged over about 0.1 eV, and is negative since it favours the minority spin.", "This is the lowest state found from 51 collinear starts. The list's distances and energies, per Ni, are from rougher runs with fewer k-points, on the structure relaxed from parallel spins. With the two compared states relaxed and with the full k-points, the best other state lies 42 meV per Ni higher. The list leaves out further states, from +64 up."]}}